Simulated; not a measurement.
{"formula": "Sr(N3)2", "space_group": "Fddd", "property": "effective masses", "method": {"name": "r²SCAN without spin–orbit coupling or phonons, as the bare bands' conductivity masses, averaged over each edge's carriers at 300 K", "program": "The DFT code and BoltzTraP2 26.3.1"}, "notes": ["A carrier's mass is the harmonic mean over directions.", "The distance to the next band is the least at one k-point, among the states within 0.1 eV of the edge.", "Coordinates of k are in the reciprocal axes of the conventional cell.", "The remaining notes are on the crystal's structure and ground state.", "r²SCAN makes azides too stable beside N₂. So an azide can seem stable though the real one would release energy by giving off N₂.", "The gap in r²SCAN is typically 20 to 30% too narrow, by our tests."], "caution": "Some of these results are doubtful; see the notes after them.", "values": {"electron_mass_mₑ": 0.85, "electron_masses_by_direction_mₑ": {"along a": 0.59, "along b": 0.71, "along c": 2.6}, "electron_density_of_states_mass_mₑ": 0.98, "effective_density_of_conduction_states_at_300_K_per_cm3": 2.4e+19, "conduction_bottom_at": "Γ", "distance_to_the_next_conduction_band_eV": 0.55, "hole_mass_mₑ": 5.5, "hole_masses_by_direction_mₑ": {"along b": 2.8, "along a": 6.3, "along c": 28}, "hole_density_of_states_mass_mₑ": 16, "effective_density_of_valence_states_at_300_K_per_cm3": 1.6e+21, "valence_top_at": "zone-boundary point k = (0.5, 0.5, 0.5)", "distance_to_the_next_valence_band_eV": 0.0}, "structure": {"origin_choice": 2, "cell": {"a": 6.108, "b": 11.575, "c": 11.809}, "sites": [["Sr", "8a", 0.125, 0.125, 0.125], ["N", "16g", 0.125, 0.125, 0.5003], ["N", "32h", 0.0201, 0.3088, 0.9984]], "relaxed_in": "r²SCAN", "starting_structure": "a measured one from the Crystallography Open Database"}, "ground_state": {"method": "r²SCAN", "program": "dft", "energy_above_hull_meV_per_atom": 60, "magnetic_order": "none"}, "notes_on_the_results": {"on_the_method": {"known_error": "We have no test on bands as narrow as its holes', whose masses depend strongly on the functional, and whose real carriers often hop as small polarons, while in our tests the electrons' masses of 12 semiconductors were 8% off HSE06's."}}, "run_times": {"this_property": ["r²SCAN single point with band energies, 2 runs (14 atoms, 45 k-points): 5 s (bands at 57 k-points) and 8 s (bands at 13 k-points) on 4 vCPUs (AMD EPYC).", "r²SCAN single point with band energies, 4 runs (14 atoms, 45 k-points): from 7 s (bands at 320 k-points) to 14 s (bands at 250 k-points) on 16 vCPUs, summing to 46 s.", "BoltzTraP2, band interpolation and Boltzmann transport (14 atoms, 6 bands, 564 irreducible k-points): 18 s on 4 vCPUs (AMD EPYC).", "Together these used 14 vCPU-minutes."]}}